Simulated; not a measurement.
{"title": "A matched pair for the selective deposition of TaN: Ta(NMe₂)₅, with SiMe₂(NMe₂)₂ as the inhibitor, on W(110) and on SiOCH", "precursor": "Ta(NMe₂)₅ [pentakis(dimethylamido)tantalum]", "inhibitor": "SiMe₂(NMe₂)₂ [bis(dimethylamino)dimethylsilane]", "co-reactant": "NH₃ [ammonia]", "series": ["Selective deposition: Ta(NMe₂)₅ [pentakis(dimethylamido)tantalum], after each inhibitor, on two surfaces. The first is bare W(110), and the second is methylated amorphous SiO₂ (a model of SiOCH), with 2.8 Si–CH₃ and 1.4 OH per nm²"], "method": "Plane-wave PAW DFT, on periodic slabs. Learned potentials quenched any glass and proposed the poses and paths, and r²SCAN+rVV10 refined the lowest, so it gives the structures, bond lengths and charges. The other functionals' energies are single points on those structures, with hybrids only where the slab has a gap. A lower pose or path may exist, and only a few sorts of first reaction were searched. On a layer those were up to three sorts at what is left of the surface, and one attack on the inhibitor.", "known_errors": "Such calculations failed our test of whether they predict a measured selectivity. A kinetic rule, which we fixed beforehand, turned their energies into a call of growth on one surface, on the other, or with no selectivity. It was right for 22 of 50 published cases (44%), where always saying “no selectivity” is right for 25. Of the 25 selective cases it got 6 and had 3 backwards, and it called 9 of the other 25 selective. Where all the functionals agreed it was right for 19 of 38. On 24 further cases it got 11, as does that same guess. This tests the slabs, the energies and that rule together, and says nothing of any one energy's accuracy. The simpler comparisons of rates that are given here weren't tested themselves, and neither they nor the methods' agreement should be read as a forecast of whether or where a film grows. Each surface is one small, ideal patch, which is taken to stay as it is. A rate is that of the most reactive site that was found, however scarce, so a face with few such sites can seem as reactive as one with many. Steps, grain boundaries, dirt, later reactions, the precursor's decomposition in the gas and the growth of nuclei are left out, so a ratio of first steps' rates isn't a film's selectivity. This method's transition states missed our check against measurements: r²SCAN+rVV10 put 18 of 19, mostly of small molecules on silicon and metals, lower against the gas than experiments do, and was off by 0.38 eV on average (76% of their mean size, or 3.7 decades in a rate at 250 °C), and rev-vdW-DF2 by 0.30 eV (59%). A second check judged r²SCAN+rVV10's mean errors by pass marks that we fixed beforehand. Its measurements are mostly of small molecules, and its desorptions mostly of weakly bound ones, near 200 K. The 55 free-energy barriers to desorption from metals were 22% off, mostly too high, which passes, but is no better than guessing one value for all (rev-vdW-DF2 was 30% off, mostly too low, and misses). Without Au and Ag r²SCAN+rVV10's error is 32%, which would miss. The 31 on bare oxides and graphite were 18% off, which passes (rev-vdW-DF2 was 29% off, and misses). The 20 prefactors of desorption were 1.5 decades off, mostly too high, which only just passes, but is no better than guessing one value for all. The 16 free-energy barriers to a first reaction on metals were 26% off, mostly too low, which misses (rev-vdW-DF2 was 26% off, mostly too low, and misses). The 14 free-energy barriers to a layer's decomposition on metals were 51% off, mostly too high, which misses, and is no better than guessing one value for all (rev-vdW-DF2 was 50% off, and misses). The worst was four times too high, in a perfect layer that left its fragments no free site, and 3 more layers gave no value. The 10 chances that a precursor reacts at a collision were 4.2 decades off, too high in 8, which misses, and is no better than guessing one value for all (rev-vdW-DF2 was 4.0 decades off, too high in 8, and misses). About half of those references are our estimates from the dose that saturates a face, whereas the calculation is for its best site. The 12 chances that H₂ or CH₄ reacts at a collision with a metal were 1.6 decades off, too high in 12, which passes (rev-vdW-DF2 was 1.0 decades off, too high in 10, and passes). The 43 full layers' densities were 27% off, which misses. On metals the outcome was right for 42 of 43 molecules that react on heating, and 18 of 27 that leave whole, which misses. Another 5 of its slowest cases hadn't ended. No rate was checked for a precursor of Mo, Ru or Hf, on a native oxide, or for any precursor on a layer. The SiOCH slab may not be in its lowest form. ", "definitions": "Energies are electronic ones, in eV, with no zero-point term. A binding energy, a top and a reaction energy count from the surface and the molecule apart, and are negative where they lie lower. A reaction's top is its highest saddle, or what stands in for one, and its products may lie higher still. Its barrier is that top above the whole molecule's bound state, as it's given. No barrier was searched between that state and the gas or a path's start, so the desorption barrier is taken as the binding's size. A reaction's values are those of the site where its path was followed, and its product may lie lower at another. A table of the fastest reaction's rates takes each method's own fastest at each temperature. But on a layer each reaction's way in from the gas was followed too, and gives the top where it's the harder step. A layer's loss counts from the intact layer, with any co-reactant apart. It's that of one of the better-held molecules, so a weaker one may go sooner, and the last ones later. A method that has no value for it is given r²SCAN+rVV10's in the fates. Those and the uptakes are a freshly dosed layer's, before any co-reactant. A star marks what is bound to the surface, and ·H a molecule or ligand that has taken up a hydrogen.", "rates": {"about": "Rates are by transition-state theory, from each named method's energies on r²SCAN+rVV10's structures, with a value for each temperature. The spread is the range of the methods' logarithms. rev-vdW-DF2 and optB88-vdW are close kin, so their agreement shows little. Gases are ideal, with their translation, rigid rotation, symmetry number and spin. Calculated vibrations are r²SCAN+rVV10's harmonic ones, of the whole molecule and of the surface's light atoms that it engages. A small imaginary one counts as real, and any under 50 cm⁻¹ is raised to that. Estimated vibrations come from a rule of ours, which turns a gas's rigid motions into soft vibrations and is fitted to calculated ones, so their prefactors are only typical ones. On 919 calculated states, most of them outside that fit, it misses the free energy's thermal part by 12% on average (about 13-fold in a rate at 280 °C), and by far more with bulky ligands, so it's shifted to match a like calculated state where there is one. For a bulky precursor that is bonded or reacting on an insulator's layer, that shift instead comes from fits of ours to how tightly its structure is held, made on about 4,000 calculated states. With each face left out in turn, they miss those states' thermal part by 5% on average (about threefold in a rate at 250 °C). They're less sure in the most crowded states, and at a top that is no saddle. On a conductor's layer the same fits are used, and are less sure, since they were made on insulators. They're corrected there by half of their mean miss on the clean face, for that precursor or else for others. Every site is taken to cover 0.2 nm², to match the calculated one, to ignore its neighbours and to trap each molecule that strikes it while it's empty. Desorption follows from that by detailed balance. “At once” marks a constant over kT/h, about 10¹³ s⁻¹, where this theory fails and no spread is given. A reaction's rate is how fast an unreacted site is converted for good, if that were its only reaction. A product can fall back until its by-product leaves, or until a further step uses it up, which is assumed to take a second. Only the time that a site spends unreacted is counted, so a rate can exceed that step's. A layer's group that leaves as a molecule counts as lost only once it's in the gas. An H atom that splits off an arriving molecule on a metal is assumed not to return. The rate includes the wait for a molecule, so it can't exceed the collisions, and methods that all reach that limit may still differ on the barrier. Tunnelling, other conformers and a weakly bound molecule's free gliding are left out, so the spread isn't the whole error. These are single steps on an ideal face, and not rates of growth.", "celsius": [150, 250, 350], "pressures_Pa": {"precursor": 10, "inhibitor": 100, "co-reactant": 100}}, "surfaces": {"W(110)": {"is": "bare W(110)", "work_function_eV": {"r²SCAN+rVV10": 4.99}}, "SiOCH": {"is": "methylated amorphous SiO₂ (a model of SiOCH), with 2.8 Si–CH₃ and 1.4 OH per nm²", "note": "This is one patch of 1.5 nm² of one glass, whose sites differ from each other and from other patches'. It has strained small rings, and hollows about 5 Å deep. Its methyls are all on top, where a real low-k film also has them inside, and often pores.", "slab's_band_edges_from_the_vacuum_eV": {"r²SCAN+rVV10": {"highest_filled": -7.73, "lowest_empty": -1.43}, "HSE06-D3(BJ)": {"highest_filled": -8.57, "lowest_empty": -1.24}}}}, "precursor_on_the_clean_surfaces": {"W(110)": {"cell": "1.13 nm², 64 atoms before the gas, 3×3 k-points and 510 eV", "doubts": ["Some of these results are doubtful; see the notes after them."], "whole_molecule": {"held_by": "3 bonds between its N and the face's W, 3 bonds between its Ta and the face's W and 1 bond between its C and the face's W", "shortest_distances_Å": {"its N to the face's W": 2.2, "its Ta to the face's W": 2.96, "its C to the face's W": 2.66}, "its_most_stretched_bond": "Ta–N, by 24%", "bader_charge_of_the_bound_molecule_e": -0.85, "binding_energy_eV": {"r²SCAN+rVV10": -2.64, "rev-vdW-DF2": -2.05, "optB88-vdW": -1.92, "spread": "0.72 eV (27%)"}, "vibrations": "calculated", "desorption": {"log10_prefactor_per_second_at_250_C": 22.4, "log10_rate_constant_per_second": {"r²SCAN+rVV10": [-9.5, -3.4, 0.8], "rev-vdW-DF2": [-2.5, 2.3, 5.5], "optB88-vdW": [-0.9, 3.6, 6.6], "spread": [8.6, 7.0, 5.8]}}}, "fastest_reaction_by_r²SCAN+rVV10_at_250_C": {"equation": "Ta(NMe₂)₅ → Ta(NMe₂)₄* + NMe₂*", "doubts": ["Some of these results are doubtful; see the notes after them."], "sort": "scission of its Ta–NMe₂ bond", "lengths_at_its_top_Å": {"Ta–N, parting": 2.6}, "bader_charge_of_the_gas's_atoms_at_its_end_e": -0.93, "reaction_energy_eV": {"r²SCAN+rVV10": -4.32, "rev-vdW-DF2": -3.7, "optB88-vdW": -3.63, "spread": "0.69 eV (16%)"}, "vibrations": "calculated", "log10_prefactor_per_second_at_250_C": 12.4, "notes_on_the_results": {"doubts": ["Its reaction energy is that of a lower form of the product, to which no way was calculated."]}}, "other_reactions": [{"equation": "Ta(NMe₂)₅ → C₁₀H₂₉N₅Ta* + H*, by C–H scission", "doubts": ["Some of these results are doubtful; see the notes after them."], "r²SCAN+rVV10": {"reaction_energy_eV": -4.2}, "notes_on_the_results": {"doubts": ["No path was found.", "Its reaction energy is that of a lower form of the product, to which no way was calculated."]}}], "notes_on_the_results": {"doubts": ["The bound molecule has a bond far longer than in the gas (Ta–N, by 24%), so it's only loosely called whole."]}}, "SiOCH": {"cell": "1.45 nm², 109 atoms before the gas, 1×1 k-points and 540 eV", "whole_molecule": {"held_by": "1 hydrogen bond between its N and the face's H", "shortest_distances_Å": {"its N to the face's H": 1.73}, "bader_charge_of_the_bound_molecule_e": 0.07, "binding_energy_eV": {"r²SCAN+rVV10": -0.96, "rev-vdW-DF2": -0.87, "optB88-vdW": -1.21, "HSE06-D3(BJ)": -1.04, "ωB97M-V": -0.99, "spread": "0.34 eV (35%)"}, "vibrations": "calculated", "desorption": {"log10_prefactor_per_second_at_250_C": 19.6, "log10_rate_constant_per_second": {"r²SCAN+rVV10": [9.5, 11.4, 12.8], "rev-vdW-DF2": [10.6, 12.3, "at once"], "optB88-vdW": [6.5, 9.0, 10.7], "HSE06-D3(BJ)": [8.6, 10.7, 12.1], "ωB97M-V": [9.2, 11.2, 12.5], "spread": [4.1, 3.3, null]}}}, "fastest_reaction_by_r²SCAN+rVV10_at_250_C": {"equation": "O–H* + Ta(NMe₂)₅ → O–Ta(NMe₂)₄* + HNMe₂", "sort": "exchange of its NMe₂ with the face's O–H", "lengths_at_its_top_Å": {"O–H, parting": 1.16, "H–N, forming": 1.33, "Ta–O, forming": 3.36}, "reaction_energy_with_the_by_product_in_the_gas_eV": {"r²SCAN+rVV10": -1.38, "rev-vdW-DF2": -1.3, "optB88-vdW": -1.61, "HSE06-D3(BJ)": -1.58, "ωB97M-V": -1.5, "spread": "0.31 eV (22%)"}, "desorption_barrier_of_the_by_product_eV": {"r²SCAN+rVV10": 0.32, "rev-vdW-DF2": 0.19, "optB88-vdW": 0.34, "HSE06-D3(BJ)": 0.18, "ωB97M-V": 0.4, "spread": "0.22 eV (69%)"}, "vibrations": "calculated"}}}, "inhibitor_on_the_clean_surfaces": {"W(110)": {"cell": "1.13 nm², 64 atoms before the gas, 3×3 k-points and 510 eV", "whole_molecule": {"held_by": "2 bonds between its N and the face's W", "shortest_distances_Å": {"its N to the face's W": 2.38}, "its_most_stretched_bond": "Si–N, by 5%", "bader_charge_of_the_bound_molecule_e": -0.11, "binding_energy_eV": {"r²SCAN+rVV10": -1.95, "rev-vdW-DF2": -1.6, "optB88-vdW": -1.61, "spread": "0.35 eV (18%)"}, "vibrations": "calculated", "desorption": {"log10_prefactor_per_second_at_250_C": 20.9, "log10_rate_constant_per_second": {"r²SCAN+rVV10": [-1.4, 2.9, 5.7], "rev-vdW-DF2": [2.7, 6.2, 8.5], "optB88-vdW": [2.5, 6.1, 8.4], "spread": [4.1, 3.3, 2.8]}}}, "fastest_reaction_by_r²SCAN+rVV10_at_250_C": {"equation": "SiMe₂(NMe₂)₂ → C₆H₁₇N₂Si* + H*, by C–H scission", "sort": "scission of one of its C–H bonds", "lengths_at_its_top_Å": {"C–H, parting": 1.41}, "bader_charge_of_the_gas's_atoms_at_its_end_e": -0.96, "vibrations": "calculated and estimated", "log10_prefactor_per_second_at_250_C": 12.4}, "other_reactions": [{"equation": "SiMe₂(NMe₂)₂ → SiMe₂(NMe₂)* + NMe₂*", "doubts": ["Some of these results are doubtful; see the notes after them."], "notes_on_the_results": {"doubts": ["On its path the molecule comes near its periodic image, so the values include that contact.", "Its reaction energy is that of a lower form of the product, to which no way was calculated."]}}]}, "SiOCH": {"cell": "1.45 nm², 109 atoms before the gas, 1×1 k-points and 540 eV", "whole_molecule": {"held_by": "1 hydrogen bond between its N and the face's H", "shortest_distances_Å": {"its N to the face's H": 1.6}, "bader_charge_of_the_bound_molecule_e": 0.1, "binding_energy_eV": {"r²SCAN+rVV10": -0.92, "rev-vdW-DF2": -0.86, "optB88-vdW": -1.1, "HSE06-D3(BJ)": -0.95, "ωB97M-V": -0.9, "spread": "0.24 eV (26%)"}, "vibrations": "calculated", "desorption": {"log10_prefactor_per_second_at_250_C": 18.3, "log10_rate_constant_per_second": {"r²SCAN+rVV10": [8.5, 10.4, 11.6], "rev-vdW-DF2": [9.1, 10.8, 12.0], "optB88-vdW": [6.3, 8.6, 10.1], "HSE06-D3(BJ)": [8.0, 10.0, 11.3], "ωB97M-V": [8.6, 10.5, 11.7], "spread": [2.8, 2.2, 1.9]}}}, "fastest_reaction_by_r²SCAN+rVV10_at_250_C": {"equation": "O–H* + SiMe₂(NMe₂)₂ → O–SiMe₂(NMe₂)* + HNMe₂", "sort": "exchange of its NMe₂ with the face's O–H", "lengths_at_its_top_Å": {"O–H, parting": 1.72, "H–N, forming": 1.04, "Si–O, forming": 2.26}, "reaction_energy_with_the_by_product_in_the_gas_eV": {"r²SCAN+rVV10": -1.1, "rev-vdW-DF2": -1.01, "optB88-vdW": -1.2, "HSE06-D3(BJ)": -1.18, "ωB97M-V": -1.14, "spread": "0.19 eV (17%)"}, "desorption_barrier_of_the_by_product_eV": {"r²SCAN+rVV10": 0.42, "rev-vdW-DF2": 0.39, "optB88-vdW": 0.57, "HSE06-D3(BJ)": 0.47, "ωB97M-V": 0.46, "spread": "0.18 eV (43%)"}, "vibrations": "calculated", "log10_prefactor_per_second_at_250_C": 11.1}}}, "inhibitor_layers": {"W(110)": {"form": "a layer of SiC₄H₁₂N and C₂H₆N from SiMe₂(NMe₂)₂, held by Si–W and N–W bonds (SiMe₂(NMe₂)₂ → SiC₄H₁₂N* + C₂H₆N*)", "molecules_in_the_cell": 2, "molecules_per_nm2": 1.3, "height_Å": 4.6, "bonds_to_the_face_of_its_largest_fragment": {"Si–W": {"for_each_molecule": 2.0, "mean_Å": 2.73}, "N–W": {"for_each_molecule": 1.0, "mean_Å": 2.28}}, "share_of_the_face_hidden_from_above": 0.83, "widest_opening_from_above_Å": 2.0, "widest_opening_with_one_missing_Å": 6.2, "energy_of_adding_the_first_eV": {"r²SCAN+rVV10": -3.34, "rev-vdW-DF2": -3.0, "optB88-vdW": -2.93, "spread": "0.41 eV (12%)"}, "loss_by_heat": {"equation": "C₄H₁₂NSi* → CH₃* + C₃H₉NSi*", "doubts": ["Only the scission of one of each molecule's Si–C bonds was searched. Its other bonds may part far sooner.", "Some of these results are doubtful; see the notes after them."], "reaction_energy_eV": {"r²SCAN+rVV10": 0.48, "rev-vdW-DF2": 0.46, "optB88-vdW": 0.49, "spread": "0.03 eV (6%)"}, "vibrations": "calculated and estimated", "log10_rate_of_crossing_its_top_per_molecule_per_second": {"r²SCAN+rVV10": [4.2, 5.9, 7.0], "rev-vdW-DF2": [4.4, 6.0, 7.1], "optB88-vdW": [4.0, 5.7, 6.9], "spread": [0.4, 0.3, 0.2]}, "notes_on_the_results": {"doubts": ["By r²SCAN+rVV10 at 250 °C its product mostly falls back, so its rate of crossing is an upper limit on its decomposing by this path.", "In C₄H₁₂NSi* → CH₃* + C₃H₉NSi* nothing was followed to the gas. Its products lie where the path ended, which may be far above their lowest places. So the molecule may decompose nearly as fast as it crosses that top."]}}}, "SiOCH": {"form": "a layer of SiC₄H₁₂N from SiMe₂(NMe₂)₂, held by Si–O bonds, in place of some of the face's H (SiMe₂(NMe₂)₂ + H* → SiC₄H₁₂N* + C₂H₇N)", "doubts": ["Some of these results are doubtful; see the notes after them."], "molecules_in_the_cell": 1, "molecules_per_nm2": 0.7, "height_Å": 3.2, "bonds_to_the_face": {"Si–O": {"for_each_molecule": 1.0, "mean_Å": 1.64}}, "share_of_the_face_hidden_from_above": 0.26, "widest_opening_from_above_Å": 9.1, "face's_protons_left_in_the_cell": {"O–H": 1}, "energy_of_adding_the_first_eV": {"r²SCAN+rVV10": -1.12, "rev-vdW-DF2": -1.04, "optB88-vdW": -1.25, "HSE06-D3(BJ)": -1.21, "ωB97M-V": -1.17, "spread": "0.21 eV (19%)"}, "loss_by_NH₃": {"equation": "C₄H₁₂NSi* + NH₃ → C₄H₁₄N₂Si + H*", "reaction_energy_with_the_by_product_in_the_gas_eV": {"r²SCAN+rVV10": 1.14, "rev-vdW-DF2": 1.08, "optB88-vdW": 1.31, "HSE06-D3(BJ)": 1.24, "ωB97M-V": 1.2, "spread": "0.23 eV (20%)"}, "vibrations": "calculated", "log10_rate_per_molecule_per_second": {"r²SCAN+rVV10": [-13.5, -10.7, -8.8], "rev-vdW-DF2": [-12.7, -10.1, -8.3], "optB88-vdW": [-12.7, -10.1, -8.3], "HSE06-D3(BJ)": [-14.1, -11.2, -9.2], "ωB97M-V": [-13.9, -11.1, -9.1], "spread": [1.4, 1.1, 0.9]}}, "notes_on_the_results": {"doubts": ["The layer that we call full hides 26% of the face, not counting the face's own groups, and has an opening 9.1 Å wide. One more molecule can be added, and only our criterion on its energy stops the layer there."]}}}, "precursor_on_a_full_layer": {"W(110)": {"note": "These take the layer as given, though r²SCAN+rVV10 doesn't show it to stay at 150 or 250 or 350 °C.", "cell": "1.48 nm², with 138 atoms in the slab and its layer, 2×2 k-points and a cutoff of 510 eV", "not_searched": ["The clean face's reaction Ta(NMe₂)₅ → C₁₀H₂₉N₅Ta* + H*, by C–H scission wasn't searched here."], "whole_molecule": {"held_by": "no bond or hydrogen bond, going by distances", "shortest_distances_Å": {"its H to an inhibitor's H": 2.12}, "height_of_its_Ta_above_the_undisturbed_layer's_highest_heavy_atom_Å": 3.7, "bader_charge_of_the_bound_molecule_e": 0.0, "binding_energy_eV": {"r²SCAN+rVV10": -0.74, "rev-vdW-DF2": -0.61, "optB88-vdW": -0.91, "spread": "0.30 eV (41%)"}, "vibrations": "estimated", "desorption": {"log10_rate_constant_per_second": {"r²SCAN+rVV10": [12.1, "at once", "at once"], "rev-vdW-DF2": ["at once", "at once", "at once"], "optB88-vdW": [10.1, 12.0, "at once"]}}}, "fastest_reaction_by_r²SCAN+rVV10_at_250_C": {"equation": "Ta(NMe₂)₅ → Ta(NMe₂)₄* + NMe₂*", "doubts": ["Some of these results are doubtful; see the notes after them."], "sort": "scission of its Ta–NMe₂ bond", "lengths_at_its_top_Å": {"Ta–N, parting": 2.99}, "reaction_energy_eV": {"r²SCAN+rVV10": 0.4, "rev-vdW-DF2": 0.63, "optB88-vdW": 0.5, "spread": "0.23 eV (58%)"}, "vibrations": "estimated", "log10_prefactor_per_second_at_250_C": 12.0, "notes_on_the_results": {"doubts": ["Its product has a TaC₈H₂₄N₄ with no bond to the face or the layer. Whether that would stay wasn't calculated.", "The search moved inhibitors by up to 3.0 Å across the face, and the energies include that. No barrier to those moves was calculated, so the layer may block more than this shows."]}}}, "SiOCH": {"cell": "1.45 nm², with 126 atoms in the slab and its layer, 1×1 k-points and a cutoff of 540 eV", "whole_molecule": {"held_by": "no bond or hydrogen bond, going by distances", "shortest_distances_Å": {"its C to the face's H": 2.7}, "height_of_its_Ta_above_the_undisturbed_layer's_highest_heavy_atom_Å": 1.2, "bader_charge_of_the_bound_molecule_e": 0.01, "binding_energy_eV": {"r²SCAN+rVV10": -0.74, "rev-vdW-DF2": -0.66, "optB88-vdW": -1.04, "HSE06-D3(BJ)": -0.84, "ωB97M-V": -0.85, "spread": "0.38 eV (51%)"}, "vibrations": "estimated", "desorption": {"log10_rate_constant_per_second": {"r²SCAN+rVV10": [12.1, "at once", "at once"], "rev-vdW-DF2": ["at once", "at once", "at once"], "optB88-vdW": [8.6, 10.7, 12.2], "HSE06-D3(BJ)": [10.9, 12.6, "at once"], "ωB97M-V": [10.8, 12.5, "at once"]}}}}}, "precursor_on_a_layer_with_one_molecule_missing": {"W(110)": {"note": "These take the layer as given, though r²SCAN+rVV10 doesn't show it to stay at 150 or 250 or 350 °C.", "cell": "1.48 nm², with 111 atoms in the slab and its layer, 2×2 k-points and a cutoff of 510 eV", "not_searched": ["No further reaction was searched, since in the learned potential the precursor reacts freely with the face itself."], "whole_molecule": {"held_by": "no bond or hydrogen bond, going by distances", "shortest_distances_Å": {"its H to the face's W": 2.2}, "height_of_its_Ta_above_the_undisturbed_layer's_highest_heavy_atom_Å": 1.8, "bader_charge_of_the_bound_molecule_e": -0.04, "binding_energy_eV": {"r²SCAN+rVV10": -1.23, "rev-vdW-DF2": -1.04, "optB88-vdW": -1.34, "spread": "0.30 eV (24%)"}, "vibrations": "estimated", "desorption": {"log10_prefactor_per_second_at_250_C": 19.6, "log10_rate_constant_per_second": {"r²SCAN+rVV10": [6.3, 8.8, 10.5], "rev-vdW-DF2": [8.5, 10.7, 12.1], "optB88-vdW": [5.0, 7.8, 9.7], "spread": [3.5, 2.9, 2.4]}}}, "fastest_reaction_by_r²SCAN+rVV10_at_250_C": {"equation": "Ta(NMe₂)₅ → Ta(NMe₂)₄* + NMe₂*", "sort": "scission of its Ta–NMe₂ bond", "lengths_at_its_top_Å": {"Ta–N, parting": 2.98}, "reaction_energy_eV": {"r²SCAN+rVV10": -2.09, "rev-vdW-DF2": -1.6, "optB88-vdW": -1.72, "spread": "0.49 eV (23%)"}, "vibrations": "estimated", "log10_prefactor_per_second_at_250_C": 9.9}}, "SiOCH": "The cell holds one molecule, so this is the clean surface."}, "comparison": {"about": "These are calculated steps on ideal slabs, and no forecast of whether or where a film grows, even where the methods agree. A rule that we built on such steps called 22 of 50 published cases of selective deposition rightly (44%), where always saying “no selectivity” gets 25. What follows comes from the same states as the rates above. The precursor's uptake is how often an empty site gains it for at least a second. Where the bound molecule stays that long, every collision is assumed to count, less any that a calculated saddle before that state turns back. Otherwise it's the collisions times the chance of its likeliest reaction that leaves its central atom there. It has a range where a product can fall back or carry that atom off, or where the whole molecule, if it ignored its neighbours, would fill most sites but leaves within a second, as the further step that uses that state up takes a second or no time. Where r²SCAN+rVV10 has a by-product leave within that second, its calculated exit is the further step, and gives no range. By our own criterion the inhibitor stays where a lone molecule takes the layer's form within 100 s at 100 Pa, and then can't return to the gas within a second. A form that loses an H to a metal, or an acidic one to a bare metallic nitride's N or a metal's adsorbed O (whose hop to the metal is assumed), stays instead unless it's over 0.2 eV uphill in free energy, with that H adsorbed or gone as H₂ at 0.1 Pa, and always where we lack the H's energy. The layer is then taken to be complete, unless heat removes one of its molecules, or takes one over the top of a scission on a metal (other than a β hydrogen's), within a second, which may only thin it, and the precursor then has no rate. Nor has it where a form that wouldn't last crosses such a top, or loses one of two fragments other than H, sooner than it returns to the gas. Otherwise, where no form stays the surface is taken to be clean, though a few molecules may still break there, and where only another form does, whose layer wasn't calculated, the precursor has no rate. A layer is full by our own cut-off on what a further molecule gains, and a missing molecule's site is as it was before the inhibitor came. Further bonds, cross-links and reactions of a molecule's leftover ligands are left out, and only a few sorts of loss were searched. A form that has given off a by-product is assumed not to return, though on a hydroxylated oxide it might, by taking a neighbouring OH's proton.", "the_inhibitor's_fate": {"W(110)": {"note": "These leave out a possible way of decomposing, which wasn't searched.", "r²SCAN+rVV10": ["thins or decomposes", "thins or decomposes", "thins or decomposes"], "rev-vdW-DF2": ["thins or decomposes", "thins or decomposes", "thins or decomposes"], "optB88-vdW": ["thins or decomposes", "thins or decomposes", "thins or decomposes"]}, "SiOCH": {"note": "These leave out its decomposition, which has no calculated rate.", "r²SCAN+rVV10": ["stays", "stays", "stays"], "rev-vdW-DF2": ["stays", "stays", "stays"], "optB88-vdW": ["stays", "stays", "stays"], "HSE06-D3(BJ)": ["stays", "stays", "stays"], "ωB97M-V": ["stays", "stays", "stays"]}}, "log10_of_the_precursor's_uptake_on_W(110)_over_that_on_SiOCH": {"without the inhibitor": {"r²SCAN+rVV10": [0.0, 0.0, 0.0], "rev-vdW-DF2": [0.0, 0.0, 0.1], "optB88-vdW": [0.0, 0.0, 0.0], "spread": [0.0, 0.0, 0.1]}}, "at_250_C": {"the inhibitor": "By r²SCAN+rVV10, on W(110) the inhibitor thins or decomposes, and on SiOCH it stays. On W(110) heat breaks up a better-held molecule of the layer in very roughly 10^-6 s (C₄H₁₂NSi* → CH₃* + C₃H₉NSi*, +0.5 eV), though its fragments may rejoin. What that leaves can differ from the calculated gap. On SiOCH one more molecule would still lower the free energy, by about 0.5 eV, so a real layer may be denser, and may block better. On SiOCH the layer that we call full hides only 26% of the face, not counting any groups of the face's own. On SiOCH each of its molecules keeps a reactive group on its Si, whose further reactions are left out. On SiOCH no rate is given for the layer's loss by heat.", "without the inhibitor": "By r²SCAN+rVV10, on W(110) the precursor binds by 2.6 eV and stays, and is assumed to be taken up at every collision, which is an upper limit, as any barrier on its way in is left out. On W(110) its bound state already has a bond far longer than in the gas, and so is partly reacted. On SiOCH the precursor is taken up by reacting (O–H* + Ta(NMe₂)₅ → O–Ta(NMe₂)₄* + HNMe₂), at about 10^4 s⁻¹. Its calculated uptake is within tenfold on the two by all 3 methods. It's over 1 s⁻¹ on both by all 3 methods."}}}